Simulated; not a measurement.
{"formula": "PbMnIrO6", "space_group": "P-31c", "property": "band gap", "method": {"name": "HSE06, without phonons or spin–orbit coupling", "program": "dft", "known_error": "In our tests on 44 magnetic insulators of 3d metals, HSE06 missed the measured gap, mostly an edge of absorption, by 0.7 eV on average, and was usually too wide."}, "notes": ["Spin–orbit coupling, which is left out, may narrow or close this gap.", "In our tests on 186 insulators with lead, it took 0.3 eV off the gap in the median, and up to 1.4.", "HSE06's band edges were sought on its k-mesh, at points where the ground state's bands lie at or near their edges, and where its own levels pointed to a narrower gap. So a place that symmetry doesn't fix is usually taken from those bands, and is only rough.", "HSE06 with spin–orbit coupling isn't set up here for magnets.", "An atomic sphere holds only a third to three quarters of a 4d or 5d ion's spin.", "Coordinates of k are in the reciprocal axes of the conventional cell.", "The remaining notes are on the crystal's structure and ground state.", "The magnetic orders were compared without spin–orbit coupling, which is strong on Ir, and can change which is lowest.", "r²SCAN+U can choose the wrong magnetic order, or give one to a crystal that really has none."], "caution": "Some of these results are doubtful; see the notes after them.", "values": {"band_gap_eV": 0.65, "gap_type": "indirect", "valence_top_at": "Γ", "conduction_bottom_at": "near k = (0.21, 0, 0)", "least_direct_gap_eV": 0.73, "least_direct_gap_at": "Γ", "band_gap_with_spin_orbit_eV": null, "sizes_of_the_largest_moments_within_atomic_spheres_μB": {"Mn": 2.65, "Ir": 1.12, "O": 0.19}}, "structure": {"cell": {"a": 5.102, "c": 10.427}, "sites": [["Pb", "2b", 0, 0, 0], ["Mn", "2c", "1/3", "2/3", 0.25], ["Ir", "2d", "2/3", "1/3", 0.25], ["O", "12i", 0.0047, 0.3801, 0.1492]], "relaxed_in": "r²SCAN+U (U = 1.7 eV on Mn)", "starting_structure": "a calculated one from the Alexandria database"}, "ground_state": {"method": "r²SCAN+U", "program": "dft", "energy_above_hull_meV_per_atom": 31, "band_gap_eV": 0.12, "band_gap_with_spin_orbit_eV": 0.0, "magnetic_order": "antiferromagnetic"}, "notes_on_the_results": {"notes": ["HSE06 can hold up moments and open a false gap in a compound of a 4d or 5d metal that is really a metal, as many ruthenates and molybdates are."]}, "run_times": {"this_property": ["HSE06 single point with band energies, 3 runs (18 atoms, 32 k-points, spin-polarised): from 58 s (bands at 1 k-point) to 1.9 min (bands at 3 k-points) on 16 vCPUs (Intel Xeon), summing to 4.0 min.", "PBEsol+U single point, 6 runs (18 atoms, 12 k-points, spin-polarised): 9 to 23 s each on 4 vCPUs (Intel Xeon), summing to 97 s.", "PBEsol+U search for the lowest filling of the orbitals (18 atoms, 12 k-points, spin-polarised, light settings): 53 s on 4 vCPUs (Intel Xeon).", "Together these used 73 vCPU-minutes."]}}